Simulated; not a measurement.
{"formula": "Gd2TeS2", "space_group": "P-3m1", "property": "band gap", "method": {"name": "HSE06, without phonons or spin–orbit coupling, but for the values that name the coupling", "program": "dft", "known_error": "In our tests on 150 semiconductors to which it gave 1 to 4 eV, HSE06 missed the measured gap by 0.3 eV on average, and was up to about 1 eV too narrow in ionic ones."}, "notes": ["Whether the gap is direct is judged in the zone of the magnetic cell, which is twice as large as the crystal's primitive cell and folds its bands.", "That is with the moments along c, and is only an estimate, since a magnet's band edges may be other states in the two methods.", "The remaining notes are on the crystal's structure and ground state.", "r²SCAN+rVV10 can choose the wrong magnetic order, or give one to a crystal that really has none."], "values": {"band_gap_eV": 2.43, "gap_type": "indirect", "least_direct_gap_eV": 2.57, "band_gap_with_spin_orbit_eV": 2.33}, "structure": {"cell": {"a": 4.51, "c": 7.633}, "sites": [["Gd", "2d", "1/3", "2/3", 0.2673], ["Te", "1a", 0, 0, 0], ["S", "2d", "1/3", "2/3", 0.6347]], "relaxed_in": "r²SCAN+rVV10", "starting_structure": "a calculated one from the Open Quantum Materials Database"}, "ground_state": {"method": "r²SCAN+rVV10", "program": "dft", "energy_above_hull_meV_per_atom": 2, "band_gap_eV": 1.86, "band_gap_with_spin_orbit_eV": 1.76, "magnetic_order": "antiferromagnetic"}, "notes_on_the_results": {"notes": ["The gap with spin–orbit coupling is HSE06's, less the 0.10 eV that the coupling takes from the gap in r²SCAN+rVV10 on this structure."]}, "run_times": {"this_property": ["HSE06 single point with band energies (10 atoms, 45 k-points, bands at 8 k-points, spin-polarised): 39 s on 16 vCPUs (AMD EPYC)."]}}